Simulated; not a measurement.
{"film": "amorphous In–Ga–Zn oxide (In:Ga:Zn = 3:1:1)", "defect": "one added H", "method": "Plane-wave PAW DFT in our DFT code, at the one k-point (¼, ¼, ¼) and at the film's own fixed lattice. r²SCAN found the structures, with the middle of a smooth cutoff at 330 eV in the searches and then at 540 eV. HSE06, DD-PBE0 and HISS are single points at those structures, at 510 eV. DD-PBE0 has 1/ε∞ = 0.26 of exact exchange, by the film's calculated ε∞, and HISS is a double range-separated hybrid. An even number of electrons was relaxed without spin, and then tested for a lower magnetic state in r²SCAN, but in the hybrids only at saddles with a narrow gap. \"HSE06, relaxed\" is no single point, but has each structure converged again in HSE06. At each charge DFT relaxed starting structures about the site, and for a full shell that stayed there a learned potential proposed more. The lowest form at the site was taken, which needn't be the lowest in the cell. Where hops were searched, it then settled, step by step, into any lower minimum that it reaches with its electrons kept, either over less than 0.2 eV or, if that minimum is no hop away, by a way no higher than its lowest hop. Values are for the settled form unless they say otherwise. H was searched throughout one sphere, of radius 3.5 Å about an O, so its forms lie at different places. At +1 it's a hydroxyl. At −1 it was searched as H⁻ on metal, and separately as a hydroxyl beside two electrons that metals trap within 4.2 Å of the H, and a level takes the lower of those in each method unless it says otherwise. That second search mostly began by drawing two metals together as the O between them made way. It had no learned potential, hops or settling, so how fast its form arises is unknown, and charge 0 wasn't started from it. A formation energy has the Fermi level at the conduction edge, counts O from ½O₂ and H from ½H₂ at rest, and has Kumagai and Oba's correction for a charge's images. A level (q/q′) is the Fermi level at which those charges tie. Levels are counted from the same method's conduction edge in the perfect cell, with its atoms at rest, so a negative one is in the gap and a positive one in the band. A hop moves an O or H by over 1.5 Å to another site, or changes what an H is bonded to. It keeps any trapped electrons at every minimum and saddle on its way, and in r²SCAN has a barrier back of at least 0.15 eV. Its barrier is r²SCAN's highest saddle over the start, with no zero-point energy or correction for images. Where it has several, those within 0.1 eV of that one were tested too, and some lower ones, as where its prefactor is large. Its rate adds the waiting time over any of them that lengthens the wait by a quarter or more in some method. An untested one may still be the slowest. A rate is along that one way, and counts no time in any minimum but the start. A hop's end may fall further. A single hop may be undone, so these aren't the activation energies of diffusion. Rates are from harmonic transition-state theory with quantum modes and no thermal expansion, times Skodje and Truhlar's tunnelling factor for a parabolic barrier. A prefactor is one saddle's rate divided by exp(−barrier/kT), so it includes the zero-point energy, which the barrier leaves out. Every method's rate has r²SCAN's prefactor, in which any other mode within 15 cm⁻¹ of zero counts as 15. A site that has no such form, as one that traps nothing, has no value. A hop is a site's lowest of its sort in r²SCAN, even where the defect would sooner ionise. A site has no value where none of that sort was converged, and may have none where its search suggests a lower one, so those that have one needn't be typical. Nor has it one in a method in which the hop is shallow, with a filled level at its start or a counted saddle over the conduction edge or within 0.3 eV of it. Two sites of a cell that give the same values, as where they lead to one form, count once. Each quantity is over the sites that have it in all the methods shown, and a method that lacks over a fifth of its sites isn't shown. Sites are grouped by the metals about the vacant site, the hydroxyl's O or the hydride, and for a level about the O that was taken out.", "film's_making": "The film is modelled by 8 cubic, periodic and stoichiometric cells of 168 atoms, with no surface and no hydrogen of their own. A learned potential cooled each from a melt, at 10 K/ps from 1,900 to 700 K, at no pressure. r²SCAN relaxed the cells to zero pressure, though a cube keeps a shear stress of about 1 GPa, and aged them: it put a vacancy (neutral, and +2) or a proton at each O, or a hydride beside each metal atom, relaxed, undid that and relaxed again, and kept any form that was over 0.04 eV lower with no O–O or metal–metal bond. A wider search can still find lower ones. A sputtered or ALD film isn't made so, and its structure may differ.", "known_errors": {"levels": "At 34 sites r²SCAN's search was repeated with twice the effort and another seed. Of their 60 forms, 49 kept their energy within 0.05 eV. Seven came out lower, by up to 0.4 eV (about 30% of r²SCAN's gap), and four higher, by up to 0.75. Forms in five compositions were relaxed again in cells eight times as large, in r²SCAN at the lower cutoff and with no new search. Some bare vacancies then gave their electrons to the band, and fell by 0.4 to 1.5 eV (30% of r²SCAN's gap or more), so the small cell can hold forms that a film wouldn't. They were all three neutral ones whose filled level lay within 0.3 eV of the conduction edge, three of 13 from there to 0.7, and seven of nine at +1 within 0.6, but none of 13 deeper forms. With electrons kept at the defect, 39 levels moved by 0.05 eV (root mean square; 4% of that gap), and 81 formation energies by 0.06, but 20 others, in which more than five atoms move over 0.5 Å, by 0.18 (15%). At the same structures, 16 r²SCAN levels differed in VASP by 0.04 eV, and 40 formation energies by 0.07 (root mean squares; 3 and 5% of the gap). From each method's conduction edge, 29 levels lay on average 0.57 eV higher in r²SCAN than in the RPA with G₀W₀'s edge, and 0.40 higher in HSE06 (19 and 14% of G₀W₀'s gap). DD-PBE0's and HISS's differed from the RPA's by 2 and 5% of it (root mean squares), though their gaps are 17% wider. Those tests were made before the hydroxyl was searched at −1. With about twice the starts its energy stayed within 0.05 eV at 17 of 24 sites, fell at six, by up to 0.3 eV (about 25% of r²SCAN's gap), and rose at one, by 0.4. A site then also starts from the whole cell's other minima, which lowered about one in eight, by a median of 0.3 eV and up to 1.2. Others may be missed by as much. In cells eight times as large, 20 forms with two electrons trapped beside one H were relaxed again too. Five of the nine whose filled level lay over r²SCAN's conduction edge or within 0.3 eV of it gave them to the band, but none of 11 deeper ones. With their electrons kept, their levels moved by 0.05 eV (root mean square; 3% of r²SCAN's gap). With the hydroxyl, 13 r²SCAN levels differed in VASP by 0.02 eV (2% of the gap), and 11 lay on average 0.57 eV over the RPA's, HSE06's 0.36 over, DD-PBE0's 0.04 under and HISS's 0.06 over (19, 12, 1 and 2% of G₀W₀'s gap). The correction for images puts its whole charge at the H, which by a model of two point charges lowers its level by about 0.02 eV.", "hops": "At 34 sites r²SCAN's search was repeated with twice the effort and another seed. Of their 50 lowest barriers, 37 stayed within 0.05 eV. The rest moved by a median of 24%, and three several-fold, mostly as the defect began in another form. At the full cutoff and with opposite finite differences, 12 hops' r²SCAN prefactors moved by 0.08 of a decade (root mean square; 20%), but the harmonic approximation itself wasn't tested. Converged again in cells eight times as large, in r²SCAN at the lower cutoff, 61 barriers moved by 0.10 eV (root mean square; 12% of their mean), and most where the defect rearranges the film widely. Nine more had saddles whose filled level lay over r²SCAN's conduction edge or within 0.3 eV of it, and at least four of those ionised. Even with their electrons kept at the defect, the nine fell by 25% on average (17% in HSE06 at those structures), and two by over 75%. At the same structures, 31 r²SCAN barriers differed in VASP by 0.05 eV (root mean square; 6%). Against the RPA at the same structures, 36 barriers of defects with H were on average 12% lower in r²SCAN, and 7 to 8% in HSE06 and DD-PBE0, while HISS's scattered by 12%. For 24 of bare vacancies, the root mean square difference was 5% in HSE06 and DD-PBE0, 10% in r²SCAN and 14% in HISS. "}, "lab_check": {"levels": "We found no measured thermodynamic level or formation energy of this defect in an amorphous film, so those and their trends with composition are unchecked. r²SCAN and HSE06 make H a shallow donor in crystalline ZnO, In₂O₃ and β-Ga₂O₃, as H or muonium is observed to be, while DD-PBE0 and HISS put its (+1/−1) level 0.3 eV under β-Ga₂O₃'s conduction edge. In dense amorphous InGaZnO₄ each method makes the lowest H⁺ stabler than the lowest H⁻ up to the conduction edge, in all eight cells, and in HSE06 no neutral atom was stable at any of 58 sites, as measured carriers and muons imply. A hydroxyl beside two trapped electrons, which was searched after that check, is stabler than the cell's lowest H⁺ at the edge in one of them in DD-PBE0 and HISS, and in none in r²SCAN or HSE06. With no bar set, H⁻'s filled level there (at the 50 or so sites where it stood out from the valence band) was on average 27% shallower in HSE06 than a measured state that grows with H but may be OH's, and 3 to 6% deeper in HISS and DD-PBE0. Five of hydrogen's harmonic wavenumbers in crystalline ZnO and In₂O₃ were 5.3% from measured ones in r²SCAN (root mean square, with the stretches' anharmonicity taken out), which just misses our bar of 5%. HSE06's gap of amorphous InGaZnO₄ is 21% under measured ones, and DD-PBE0's and HISS's are 8 to 9% over.", "hops": "We found no measurement of single hops in a film, or of H⁻'s, so only H⁺'s long-range diffusion was tested. For H⁺ in crystalline In₂O₃, HSE06's diffusivity at 450 °C was 6 times the measured one, within our bar of 30 times, but its activation energy was 44% (0.21 eV) too high, which misses our bar of 25%. In amorphous InGaZnO₄, HSE06's diffusivity (a geometric mean of eight cells) was off from four measured ones by a factor of 12 (from the logarithms' root mean square), within the bar of 30, being about 12 times too low at 100 °C and 19 times too high at 400. Its activation energy was 54% (0.44 eV) over the slope through those four, which misses the bar of 25%, and the other methods' were 46 to 68% over. The search was widened after the first comparison, in which HSE06 had a factor of 14 and 61%. The four are from one study, by way of a later paper's figure, of films rich in H whose ratio we took to be 1:1:1, and don't lie on one line: deuterium's slope up to 200 °C is 0.89 eV, and H's from 300 °C is 1.29. In crystalline ZnO, where we set no bar as measured slopes disagree, HSE06's diffusivity at 300 °C was about 85 times two measured ones, which traps may lower. Models of films' anneals and transistors' drift that were built on like calculations have missed their tests against measurements."}, "density_g/cm³": 6.27, "sites": "32 in 8 cells, each chosen at random, apart from its cell's others", "mean_gap_eV": {"HISS": 3.12}, "other_sites_by_their_stable_charge_at_the_conduction_edge,_before_any_hop": {"HISS": {"+1": 32}}, "the level (+1/−1) from the conduction edge, in eV": {"sites": 32, "mean": {"HISS": 0.62}, "standard_deviation": {"HISS": 0.23}, "least": {"HISS": 0.07}, "most": {"HISS": 1.04}, "note": "At 18 of those 32 sites it rests on a form that is shallow in r²SCAN, with a filled level over the conduction edge or within 0.3 eV of it, and half or more of such forms ionised in a larger cell."}, "the level (+1/−1) from the conduction edge once each charge has made the most downhill of its lowest few hops, if any, in eV": {"sites": 32, "mean": {"HISS": 0.62}, "standard_deviation": {"HISS": 0.23}, "least": {"HISS": 0.07}, "most": {"HISS": 1.04}, "note": "At 18 of those 32 sites it rests on a form that is shallow in r²SCAN, with a filled level over the conduction edge or within 0.3 eV of it, and half or more of such forms ionised in a larger cell."}, "the formation energy at charge +1, in eV": {"sites": 32, "mean": {"HISS": -0.67}, "least": {"HISS": -1.24}, "most": {"HISS": -0.02}}, "the formation energy at charge −1, in eV": {"sites": 32, "mean": {"HISS": 0.58}, "standard_deviation": {"HISS": 0.35}, "least": {"HISS": -0.4}, "most": {"HISS": 1.29}, "note": "At 18 of those 32 sites it rests on a form that is shallow in r²SCAN, with a filled level over the conduction edge or within 0.3 eV of it, and half or more of such forms ionised in a larger cell."}, "the highest filled Kohn–Sham level with over 8% on H, where that is near or over the valence edge, at charge −1, from the conduction edge, in eV": {"sites": 27, "mean": {"HISS": -2.55}, "standard_deviation": {"HISS": 0.2}, "least": {"HISS": -3.04}, "most": {"HISS": -2.2}, "note": "It leaves out any site whose level is buried in the valence band in one of these methods, and so may be too shallow."}, "the trapped electrons' Kohn–Sham level, where it's the highest filled one, at charge −1, from the conduction edge, in eV": {"sites": 31, "mean": {"HISS": -1.09}, "standard_deviation": {"HISS": 0.5}, "least": {"HISS": -1.83}, "most": {"HISS": 0.14}, "note": "It leaves out any site whose level is buried in the valence band in one of these methods, and so may be too shallow. At 20 of those 31 sites it rests on a form that is shallow in r²SCAN, with a filled level over the conduction edge or within 0.3 eV of it, and half or more of such forms ionised in a larger cell."}, "the level (+1/−1) from the conduction edge with H⁻ alone at −1, in eV": {"sites": 30, "mean": {"HISS": 0.8}, "standard_deviation": {"HISS": 0.2}, "least": {"HISS": 0.23}, "most": {"HISS": 1.11}}, "the formation energy at charge −1 with H⁻ alone, in eV": {"sites": 30, "mean": {"HISS": 0.94}, "least": {"HISS": 0.44}, "most": {"HISS": 1.47}}, "the energy at charge −1 of the hydroxyl beside trapped electrons, over H⁻'s, in eV": {"sites": 30, "mean": {"HISS": -0.28}, "standard_deviation": {"HISS": 0.42}, "least": {"HISS": -0.87}, "most": {"HISS": 0.95}, "note": "At 19 of those 30 sites it rests on a form that is shallow in r²SCAN, with a filled level over the conduction edge or within 0.3 eV of it, and half or more of such forms ionised in a larger cell."}, "log10 of the rate per second of the lowest hop found at charge +1 (the proton moves to another O), at 100 °C": {"sites": 29, "mean": {"HISS": 4.6}, "standard_deviation": {"HISS": 3.6}}, "log10 of the rate per second of the lowest hop found at charge +1 (the proton moves to another O), at 250 °C": {"sites": 29, "mean": {"HISS": 7.0}, "standard_deviation": {"HISS": 2.5}}, "log10 of the rate per second of the lowest hop found at charge +1 (the proton moves to another O), at 400 °C": {"sites": 29, "mean": {"HISS": 8.3}, "standard_deviation": {"HISS": 2.0}}, "log10 of the rate per second of the lowest hop found at charge −1 (H moves among the metals), at 100 °C": {"sites": 25, "mean": {"HISS": 1.7}, "standard_deviation": {"HISS": 4.3}}, "log10 of the rate per second of the lowest hop found at charge −1 (H moves among the metals), at 250 °C": {"sites": 25, "mean": {"HISS": 4.9}, "standard_deviation": {"HISS": 3.1}}, "log10 of the rate per second of the lowest hop found at charge −1 (H moves among the metals), at 400 °C": {"sites": 25, "mean": {"HISS": 6.8}, "standard_deviation": {"HISS": 2.4}, "note": "At 1 of the 32 sites the hop is too fast for the theory in some method, and the mean takes its formula's rate all the same, up to kT/h."}, "log10 of the rate per second of the lowest hop found at charge −1 (from H on metal to a hydroxyl), at 100 °C": {"sites": 6, "mean": {"HISS": 1.9}, "standard_deviation": {"HISS": 3.8}}, "log10 of the rate per second of the lowest hop found at charge −1 (from H on metal to a hydroxyl), at 250 °C": {"sites": 6, "mean": {"HISS": 5.1}, "standard_deviation": {"HISS": 2.7}}, "log10 of the rate per second of the lowest hop found at charge −1 (from H on metal to a hydroxyl), at 400 °C": {"sites": 6, "mean": {"HISS": 7.0}, "standard_deviation": {"HISS": 2.1}}}